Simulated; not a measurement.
{"material": "amorphous SiO₂/largely crystalline HfO₂ with an oxide layer of 75% Ge and 25% Ba", "family": "dipole layers between amorphous silica and largely crystalline hafnia", "design": {"dopant": "Ba", "codopant": "Ge", "share": 75}, "added_cations_1e14_per_cm2": {"Ba": 1.81, "Ge": 5.44}, "method": "Learned potentials made this structure. NEP89 quenched the two films, and PET-MAD relaxed them, and then, with every mass set to 25 u, melted the middle of the stack at 5000 K, held it at 3200 K for 4.5 ps, cooled it to 1400 K in 9 ps and then to 100 K, and relaxed it. r²SCAN at 500 eV (PAW, Γ point, dipole correction) then relaxed it for up to 12 steps, towards 0.12 eV/Å. Atoms tagged 0 stayed where the potentials put them, and those tagged 2 moved as one body. The undoped stacks' and crystalline oxides' values were calculated beforehand in the DFT code, with the same PAW files. A threshold shift is the vacuum step of a blank, which is the same stack with a layer of HfO₂, less this stack's.", "check_against_measurements": "This method missed its check: for six elements, differences between mean shifts were 0.32 V off, where 0.25 was allowed and predicting no change gives 0.44. That supports a large change's direction, and not its size. The other quantities are unchecked. No measured shift was compared for Ba. No measured shift was compared for Ge.", "limits": "There is no silicon channel, gate metal or fixed charge, and the layer was put at the interface by hand. The potentials have no explicit long-range electrostatics. PET-MAD's energies favour large dipoles more than r²SCAN's do, so it probably exaggerates differences between layers. The slab's free faces can set its gap. The melt's height is fixed by an assumed volume for each oxide, which the added thickness mostly repeats.", "note": "This is one small glass. Its step scatters from glass to glass by 0.6 to 1.2 V, depending on the layer, so only the mean of many is a prediction. A state's shares are as the DFT code divides it among the atoms, and another division would give other shares.", "zero_of_the_shifts": "The blank only adds HfO₂ to HfO₂, which should shift nothing, yet its vacuum step lies 0.26 ± 0.05 V from that of the stack with no layer, for an unknown cause. So the zero of these shifts is unsure by about that much, and those from the blank were mostly more negative than the measured ones.", "threshold_shift_of_all_cells_V": {"mean": -0.513, "standard_error": 0.077, "cells": 126, "mean_from_the_stack_with_no_layer": -0.243}, "r2SCAN": {"vacuum_step_hafnia_less_silica_eV": -2.134, "slab_gap_eV": 3.479, "highest_filled_state_shares": {"Si": 0.04, "O": 0.96, "Hf": 0.0, "Ge": 0.0, "Ba": 0.0}, "lowest_empty_state_shares": {"Si": 0.02, "O": 0.59, "Hf": 0.22, "Ge": 0.16, "Ba": 0.01}, "threshold_shift_V": 0.594, "largest_force_left_eV_per_angstrom": 0.079, "dopants": {"Ba": {"effective_coordination_number": 7.07, "oxygen_bond_angstrom": 2.813, "share_of_its_oxygens_on_Si": 0.25, "share_of_its_oxygens_on_Hf": 0.69}, "Ge": {"effective_coordination_number": 3.94, "oxygen_bond_angstrom": 1.748, "share_of_its_oxygens_on_Si": 0.22, "share_of_its_oxygens_on_Hf": 0.5}}, "Si_O_Si_bridges": 46, "oxygens_on_one_Si": 5, "O_O_bonds": 0}, "structure_from_the_learned_potentials": {"cell_angstrom": [10.5, 10.5, 30.0], "elements": "Si O Si O O O O Si Si Si O Si Si O O O O O Si O O O Si Si O O Si O O Si Si O Si O O O O O Si O O Si O O O O O Si Si O O O O Si Si O O O O O O Si Si O O O O Si O Si O O O Hf Hf O Hf Hf O Hf Hf O O O O O O O O O Hf Hf Hf O O O O O O O Hf Hf Hf Hf O O O O Hf O O O Hf O O Hf O O O O O Hf O O O O O Hf O O O O Hf O Hf Hf Hf Hf O O O O O Hf Ge O O O O Ge O Ge O Ge O O Ge O Ge O Ba Ba O O O O", "tags": "1111100100001101100111010101011000010011100001010010110000011100101110112221112112112111112221111212111212121111121222121121221211121111121112211111111111111111111111", "positions_angstrom": [[6.718, 6.951, 10.151], [2.152, 9.037, 12.489], [1.039, 2.61, 10.471], [3.358, 0.885, 11.873], [7.174, 0.383, 9.964], [4.228, 0.771, 6.268], [3.615, 0.023, 8.623], [9.823, 6.438, 10.287], [8.544, 1.323, 6.384], [1.654, 8.799, 6.888], [7.317, 7.693, 6.365], [6.32, 3.353, 6.42], [5.005, 4.906, 12.009], [7.408, 3.265, 10.259], [10.498, 6.438, 8.809], [6.328, 5.799, 11.422], [8.411, 7.207, 10.505], [3.289, 8.769, 6.719], [4.272, 9.977, 7.238], [6.465, 8.565, 11.158], [10.051, 8.789, 12.454], [0.962, 7.018, 13.758], [1.027, 1.058, 6.099], [6.004, 3.075, 9.425], [3.034, 5.487, 8.285], [5.02, 1.959, 10.066], [7.544, 6.204, 7.008], [0.648, 6.986, 11.134], [8.376, 9.32, 8.248], [4.756, 1.686, 11.627], [8.769, 3.531, 11.108], [3.107, 3.1, 7.394], [0.102, 6.146, 7.229], [7.594, 2.522, 5.835], [7.888, 10.376, 5.968], [0.529, 0.584, 12.336], [9.104, 5.886, 6.701], [1.35, 9.315, 8.43], [2.11, 0.182, 12.658], [9.736, 10.313, 10.183], [9.491, 4.946, 10.854], [2.081, 4.222, 7.929], [1.308, 1.248, 7.705], [0.946, 4.78, 6.922], [2.177, 1.953, 5.321], [9.918, 2.474, 10.623], [8.712, 1.345, 8.028], [6.874, 10.135, 11.373], [7.343, 9.203, 6.968], [6.665, 4.953, 6.427], [4.975, 3.223, 12.215], [1.139, 9.95, 5.841], [5.782, 0.536, 12.172], [4.185, 5.681, 9.487], [8.544, 0.18, 9.152], [5.803, 9.532, 7.36], [6.145, 2.661, 7.898], [0.892, 7.412, 6.58], [7.179, 6.339, 8.587], [8.535, 4.562, 18.167], [1.411, 3.667, 9.315], [9.745, 10.223, 11.805], [2.012, 0.276, 8.816], [4.918, 3.121, 5.583], [3.734, 5.373, 11.069], [10.025, 1.533, 5.739], [1.652, 1.133, 10.118], [0.902, 7.934, 12.409], [5.237, 4.466, 9.312], [3.613, 2.255, 6.094], [5.063, 7.048, 9.559], [8.218, 10.442, 12.28], [1.988, 9.718, 22.83], [8.994, 8.046, 23.96], [0.254, 5.61, 22.352], [1.039, 8.966, 18.515], [9.004, 2.732, 21.73], [9.13, 2.596, 17.598], [9.003, 4.62, 22.857], [4.79, 4.194, 15.305], [5.342, 7.729, 20.128], [7.244, 6.801, 24.088], [5.638, 6.202, 18.677], [7.332, 1.213, 21.586], [5.492, 1.654, 23.534], [3.908, 8.172, 18.268], [3.554, 9.02, 20.581], [3.938, 6.747, 16.131], [0.339, 2.796, 14.405], [7.308, 1.293, 17.663], [3.735, 0.318, 23.367], [7.236, 0.318, 23.379], [5.491, 8.055, 23.954], [3.688, 6.358, 20.347], [3.727, 3.716, 21.286], [3.832, 4.173, 17.114], [0.29, 3.698, 21.279], [3.746, 9.24, 24.67], [7.394, 10.217, 15.244], [8.994, 1.65, 23.55], [0.189, 0.279, 19.597], [3.747, 5.912, 17.98], [4.028, 0.322, 19.642], [3.754, 5.613, 22.35], [7.263, 6.934, 20.471], [1.993, 1.654, 23.532], [8.983, 1.991, 19.719], [1.983, 7.147, 22.153], [7.277, 6.064, 17.581], [2.118, 1.03, 19.493], [8.75, 9.773, 19.593], [0.312, 6.8, 16.409], [2.015, 2.71, 21.802], [5.504, 4.627, 22.847], [5.947, 9.618, 19.704], [0.233, 0.316, 23.377], [5.484, 7.146, 22.148], [3.744, 6.799, 24.091], [6.404, 5.192, 16.068], [0.24, 9.236, 24.679], [0.382, 8.913, 20.776], [7.253, 0.689, 19.58], [7.233, 9.239, 24.679], [2.922, 3.701, 14.533], [2.003, 4.624, 22.849], [0.244, 6.795, 24.097], [7.251, 3.763, 21.284], [7.259, 5.61, 22.35], [4.404, 0.546, 17.664], [3.707, 1.227, 21.579], [5.494, 1.786, 19.888], [5.493, 9.719, 22.818], [5.896, 0.688, 16.268], [9.097, 7.056, 18.38], [10.475, 5.539, 18.336], [9.119, 7.882, 20.226], [5.486, 2.725, 21.742], [1.99, 8.05, 23.959], [9.92, 9.438, 16.269], [1.852, 6.363, 18.486], [0.263, 1.19, 21.521], [8.997, 7.143, 22.152], [8.988, 9.714, 22.833], [2.002, 7.813, 20.124], [3.825, 8.488, 16.519], [8.473, 3.282, 12.708], [0.118, 6.236, 20.339], [0.366, 3.754, 17.602], [5.331, 2.3, 15.359], [0.77, 8.534, 16.865], [4.905, 9.426, 15.562], [8.309, 8.915, 15.867], [10.42, 1.078, 17.776], [10.093, 6.652, 14.756], [1.694, 3.139, 11.881], [2.206, 9.046, 16.026], [9.224, 3.424, 14.286], [2.275, 1.038, 14.055], [1.868, 2.764, 13.582], [8.7, 7.705, 14.58], [6.062, 7.659, 13.802], [2.21, 1.95, 16.801], [4.956, 5.359, 13.564], [8.501, 2.72, 15.672], [9.329, 5.142, 14.625], [7.209, 7.938, 16.798]]}, "structure_after_r2SCAN": {"cell_angstrom": [10.5, 10.5, 30.0], "elements": "Si O Si O O O O Si Si Si O Si Si O O O O O Si O O O Si Si O O Si O O Si Si O Si O O O O O Si O O Si O O O O O Si Si O O O O Si Si O O O O O O Si Si O O O O Si O Si O O O Hf Hf O Hf Hf O Hf Hf O O O O O O O O O Hf Hf Hf O O O O O O O Hf Hf Hf Hf O O O O Hf O O O Hf O O Hf O O O O O Hf O O O O O Hf O O O O Hf O Hf Hf Hf Hf O O O O O Hf Ge O O O O Ge O Ge O Ge O O Ge O Ge O Ba Ba O O O O", "tags": "1111100100001101100111010101011000010011100001010010110000011100101110112221112112112111112221111212111212121111121222121121221211121111121112211111111111111111111111", "positions_angstrom": [[6.701, 6.959, 10.148], [2.037, 9.105, 12.594], [0.978, 2.609, 10.43], [3.288, 0.937, 11.953], [7.156, 0.406, 9.936], [4.228, 0.771, 6.268], [3.615, 0.023, 8.623], [9.8, 6.47, 10.277], [8.544, 1.323, 6.384], [1.654, 8.799, 6.888], [7.317, 7.693, 6.365], [6.32, 3.353, 6.42], [4.94, 4.942, 11.99], [7.367, 3.298, 10.214], [10.498, 6.438, 8.809], [6.276, 5.825, 11.432], [8.38, 7.224, 10.505], [3.289, 8.769, 6.719], [4.272, 9.977, 7.238], [6.434, 8.603, 11.15], [9.939, 8.863, 12.486], [0.699, 7.065, 13.786], [1.027, 1.058, 6.099], [5.96, 3.086, 9.413], [3.034, 5.487, 8.285], [4.956, 1.99, 10.07], [7.544, 6.204, 7.008], [0.585, 7.075, 11.148], [8.376, 9.32, 8.248], [4.685, 1.724, 11.633], [8.724, 3.568, 11.049], [3.107, 3.1, 7.394], [0.102, 6.146, 7.229], [7.594, 2.522, 5.835], [7.888, 10.376, 5.968], [0.439, 0.656, 12.346], [9.104, 5.886, 6.701], [1.35, 9.315, 8.43], [2.006, 0.267, 12.715], [9.714, 10.317, 10.199], [9.482, 4.97, 10.833], [2.081, 4.222, 7.929], [1.308, 1.248, 7.705], [0.946, 4.78, 6.922], [2.177, 1.953, 5.321], [9.855, 2.488, 10.57], [8.712, 1.345, 8.028], [6.826, 10.178, 11.346], [7.343, 9.203, 6.968], [6.665, 4.953, 6.427], [4.912, 3.266, 12.211], [1.139, 9.95, 5.841], [5.705, 0.552, 12.135], [4.174, 5.706, 9.468], [8.544, 0.18, 9.152], [5.803, 9.532, 7.36], [6.145, 2.661, 7.898], [0.892, 7.412, 6.58], [7.179, 6.339, 8.587], [8.079, 4.783, 18.114], [1.39, 3.661, 9.291], [9.665, 10.289, 11.818], [2.012, 0.276, 8.816], [4.918, 3.121, 5.583], [3.686, 5.412, 11.034], [10.025, 1.533, 5.739], [1.624, 1.13, 10.12], [0.781, 8.0, 12.449], [5.21, 4.482, 9.302], [3.613, 2.255, 6.094], [5.058, 7.07, 9.544], [8.144, 10.542, 12.273], [1.488, 9.948, 22.754], [8.494, 8.276, 23.884], [-0.245, 5.84, 22.275], [0.542, 9.175, 18.439], [8.503, 2.964, 21.662], [8.67, 2.821, 17.545], [8.503, 4.85, 22.781], [4.448, 4.361, 15.284], [4.844, 7.966, 20.049], [6.744, 7.031, 24.012], [5.155, 6.468, 18.595], [6.827, 1.453, 21.517], [4.992, 1.884, 23.458], [3.404, 8.39, 18.199], [3.059, 9.257, 20.512], [3.486, 6.923, 16.064], [0.111, 2.942, 14.384], [6.846, 1.489, 17.585], [3.235, 0.549, 23.291], [6.736, 0.548, 23.302], [4.991, 8.285, 23.877], [3.2, 6.583, 20.275], [3.225, 3.948, 21.208], [3.438, 4.358, 17.087], [-0.212, 3.932, 21.208], [3.246, 9.471, 24.594], [6.943, 10.397, 15.133], [8.494, 1.88, 23.474], [-0.302, 0.507, 19.538], [3.279, 6.098, 17.918], [3.544, 0.556, 19.566], [3.254, 5.843, 22.274], [6.776, 7.172, 20.388], [1.493, 1.884, 23.456], [8.484, 2.216, 19.658], [1.483, 7.377, 22.077], [6.827, 6.302, 17.554], [1.634, 1.275, 19.444], [8.259, 10.006, 19.554], [-0.18, 7.01, 16.361], [1.515, 2.934, 21.722], [5.005, 4.857, 22.771], [5.456, 9.848, 19.627], [-0.267, 0.546, 23.301], [4.985, 7.376, 22.071], [3.244, 7.029, 24.014], [6.03, 5.365, 16.063], [-0.26, 9.466, 24.602], [-0.092, 9.152, 20.708], [6.764, 0.919, 19.506], [6.734, 9.469, 24.602], [2.624, 3.908, 14.473], [1.504, 4.854, 22.772], [-0.255, 7.025, 24.021], [6.75, 4.001, 21.207], [6.759, 5.841, 22.274], [3.936, 0.757, 17.595], [3.222, 1.465, 21.51], [5.005, 2.025, 19.81], [4.993, 9.949, 22.742], [5.449, 0.84, 16.199], [8.633, 7.294, 18.324], [10.009, 5.762, 18.271], [8.644, 8.117, 20.155], [4.986, 2.954, 21.668], [1.49, 8.28, 23.882], [9.471, 9.669, 16.17], [1.385, 6.565, 18.416], [-0.24, 1.427, 21.453], [8.497, 7.373, 22.076], [8.488, 9.944, 22.756], [1.522, 8.036, 20.04], [3.348, 8.662, 16.441], [8.355, 3.335, 12.627], [-0.357, 6.474, 20.272], [-0.084, 3.967, 17.59], [4.976, 2.475, 15.306], [0.294, 8.742, 16.784], [4.442, 9.595, 15.499], [7.896, 9.099, 15.705], [9.951, 1.297, 17.726], [9.714, 6.813, 14.661], [1.588, 3.181, 11.84], [1.735, 9.214, 15.934], [8.992, 3.558, 14.229], [2.1, 1.188, 14.082], [1.641, 2.878, 13.547], [8.336, 7.884, 14.439], [5.626, 7.831, 13.716], [1.75, 2.185, 16.765], [4.783, 5.437, 13.523], [8.203, 2.882, 15.59], [8.979, 5.285, 14.55], [6.801, 8.109, 16.634]]}, "run_times": ["melt and quench of 2 cells with the learned potential PET-MAD, 64 runs (166 atoms): 2,185 to 6,612 s each on 4 vCPUs (AMD EPYC, Intel Xeon).", "r²SCAN relaxation, 128 runs (166 atoms): 106 to 1,053 s each on 16 vCPUs (AMD EPYC, Intel Xeon).", "HSE06 single point, 4 runs (166 atoms): 388 to 528 s each on 16 vCPUs (AMD EPYC)."]}